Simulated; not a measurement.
{"formula": "EuHg2In", "space_group": "Fm-3m", "property": "magnetic ground state among collinear orders", "method": {"name": "r²SCAN", "program": "dft", "known_error": "On compounds whose moments are Eu's in our tests, it told rightly whether a magnet has a net moment or is an antiferromagnet in 40 of 65, gave a net moment to 25 of the 51 antiferromagnets, and gave moments to all 6 that have no magnetic order. Its competing phases and elements may have used any of our builds. Put on one zero, their energies agreed within 0.13 meV per atom in nine of ten, but about one magnetic run in fifty ended in another state."}, "notes": ["The moments are spins alone, and a site's is that within a sphere whose radius is about 0.4 of its atom's shortest bond.", "The values with spin–orbit coupling rest on a further run, with no atom moved and the spins started along c. All the others leave it out.", "r²SCAN puts Eu's filled 4f levels too high, which narrows the gap of a compound of divalent Eu or closes it, and its volume can be 5% too small.", "r²SCAN can choose the wrong magnetic order in a metal."], "caution": "Some of these results are doubtful; see the notes after them.", "structure": {"cell": {"a": 7.392}, "sites": [["Eu", "4a", 0, 0, 0], ["Hg", "8c", 0.25, 0.25, 0.25], ["In", "4b", 0.5, 0.5, 0.5]], "relaxed_in": "r²SCAN", "starting_structure": "a calculated one from the Materials Project"}, "values": {"magnetic_order": "antiferromagnetic", "kind_of_order_is_decided_in_this_method": true, "net_moment_μB_per_formula_unit": 0.0, "site_moments_μB": {"Eu": [6.85, -6.85]}, "with_spin_orbit": {"sizes_of_spin_moments_μB": {"Eu": 6.8}}, "without_it_on_the_same_k_points": {"sizes_of_spin_moments_μB": {"Eu": 6.85}}, "list_of_orders": [{"order": "the ground state's order (spins opposed in half of the Eu–Eu pairs at 5.23 Å and all at 7.39 Å)", "energy_meV_per_magnetic_atom": -18.2}, {"order": "spins opposed in 2/3 of the Eu–Eu pairs at 5.23 Å and 1/3 at 7.39 Å", "energy_meV_per_magnetic_atom": -12.1}, {"order": "spins opposed in 2/3 of the Eu–Eu pairs at 5.23 Å and none at 7.39 Å", "energy_meV_per_magnetic_atom": -5.2}, {"order": "parallel spins", "energy_meV_per_magnetic_atom": 0}]}, "ground_state": {"method": "r²SCAN", "program": "dft", "energy_above_hull_meV_per_atom": 0}, "notes_on_the_results": {"notes": ["By their coarse meshes of k-points, the list's energies can be several meV off.", "Spins are opposed in half of the Eu–Eu pairs at 5.23 Å and in all at 7.39 Å. The spins form alternating (111) layers, 4.3 Å apart.", "This is the lowest state found from four collinear starts. The list's distances and energies, per Eu, are from rougher runs with fewer k-points, on the structure relaxed from parallel spins. With the full k-points, and relaxed only where that promised a gain, this state lies 18.1 meV per Eu below parallel spins. Relaxing this order promised next to no gain, so its structure is the one to which the parallel start relaxed."]}}